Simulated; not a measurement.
{"formula": "MgNi3C", "space_group": "Pm-3m", "property": "relaxed structure and ground state", "method": {"name": "r²SCAN+D4", "program": "dft", "in_general": "The crystal is relaxed with density functional theory in a plane-wave PAW code, using r²SCAN+D4, with spin. That is r²SCAN, a meta-GGA functional, with the D4 correction for dispersion forces. DFT starts from a learned potential's guess (PET-MAD or PET-OMat) where that lies near the starting structure, and from the starting structure too where the guess goes far. A few collinear magnetic orders are tried wherever a moment survives, and the relaxation keeps the starting symmetry unless such an order lowers it. All this is at 0 K, for perfectly ordered crystals, without zero-point energy, spin–orbit coupling or a Hubbard U. D4 adds an attraction between pairs of atoms, whose strength goes by their elements, their numbers of neighbours and their estimated charges, and a term for triples. For many elements the pairs' strength can change abruptly with the number of neighbours, which put steps of up to 40 meV per atom in the energies of their measured crystals as we scaled the cells. Such steps turned up with Be, Na, Mg, K, Ca, Cr, Mn, Fe, Co, Ni, Rb, Sr, Tc, Ru, Pd, In, Sn, Cs, Ba, Eu, Re, Os, Tl and Pb, though seldom with some of them. Smaller ones, of up to about 7 meV per atom, also turned up with some of the other elements, most often Mo and W.", "caveats": ["In our tests, without D4, r²SCAN made most magnetic metals' net moments too large, a few by over half. A weak moment can be several times too large, and even a large one may not be real."]}, "notes": ["In our tests, without D4, r²SCAN made most magnetic metals' net moments too large, a few by over half. A weak moment can be several times too large, and even a large one may not be real.", "The dispersion term of r²SCAN+D4 can change abruptly with an atom's number of neighbours. As we scaled measured crystals' cells, this put steps of up to 29 meV per atom in the energies of some with Mg, and of up to 12 meV per atom in the energies of some with Ni. We didn't check this crystal or its elements' references for such a step. One could make its cell and energy wrong."], "caution": "Some of these results are doubtful; see the notes after them.", "structure": {"cell": {"a": 3.774}, "sites": [["Mg", "1a", 0, 0, 0], ["Ni", "3c", 0, 0.5, 0.5], ["C", "1b", 0.5, 0.5, 0.5]], "relaxed_in": "r²SCAN+D4", "starting_structure": "a calculated one from the Materials Project", "before_relaxation": {"space_group": "Pm-3m", "cell": {"a": 3.784}, "sites": [["Mg", "1a", 0, 0, 0], ["Ni", "3c", 0, 0.5, 0.5], ["C", "1b", 0.5, 0.5, 0.5]]}}, "values": {"volume_Å3_per_atom": 10.75, "density_g_per_cm3": 6.56, "formation_energy_eV_per_atom": -0.104, "band_gap_eV": 0.0, "magnetic_order": "ferromagnetic", "net_spin_moment_μB_per_formula_unit": 0.53, "largest_atomic_spin_moment_μB": 0.16}, "notes_on_the_results": {"notes": ["Relaxed MgNi₃C: space group Pm-3m, 5 atoms in the primitive cell, 10.75 Å³ per atom, 6.56 g/cm³", "Neighbours: Mg has 12 Ni at 2.67 Å [cuboctahedron]. Ni has 2 C at 1.89 Å (180° apart), 4 Mg at 2.67 Å and 8 Ni at 2.67 Å. C has 6 Ni at 1.89 Å [CNi₆ octahedron]. The shortest Mg–Mg distance is 3.77 Å.", "Formation energy: −0.104 eV per atom, from hcp Mg (space group P6_3/mmc), ferromagnetic fcc Ni (space group Fm-3m) and graphite (space group P6_3/mmc).", "Magnetism: undecided, since the lowest states are too close to rank with confidence. One has no moments, and the results here are for another, which is ferromagnetic, with a net moment of 0.53 μB per formula unit (μ₀M = 0.115 T). The moments within atomic spheres, whose radii are about 0.4 of each atom's shortest bond and so grow with it, are Ni 0.16, C 0.04 μB. DFT often gives a metal weak moments that the real one lacks, so these may not be real.", "This is the lowest state found from seven collinear starts. On the structure relaxed from parallel spins, rougher runs with fewer k-points give the states these energies in meV per Ni: parallel, 0; no moments, +1.5. With the full k-points, and relaxed only where that promised a gain, the best other state lies 1.3 meV per Ni higher.", "Band gap (r²SCAN+D4): none, so it is a metal. The density of states at the Fermi level, averaged over about 0.1 eV, is 0.96 per eV per atom. Its spin polarisation is 65%, in favour of the minority spin."]}, "run_times": {"this_calculation": ["r²SCAN+D4 single point, 11 runs: from 4 s (5 atoms, 686 k-points, light settings) to 47 s (10 atoms, 432 k-points, spin-polarised, light settings) on 4 vCPUs, summing to 2.5 min.", "r²SCAN+D4 relaxation (5 atoms, 686 k-points, spin-polarised, 5 steps): 7 s on 4 vCPUs (AMD EPYC).", "r²SCAN+D4 single point with band energies (5 atoms, 1,458 k-points, bands at 140 k-points, spin-polarised): 9 s on 4 vCPUs (AMD EPYC).", "Together these used 11 vCPU-minutes."]}}